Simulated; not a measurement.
{"material": "Ba₀.₅Ca₀.₅SnO₃/PbTiO₃ on Ba₀.₅Ca₀.₅SnO₃(001)", "family": "junctions of perovskite oxides", "design": {"substrate": "Ba0.5Ca0.5SnO3", "face": "001", "first": "Ba0.5Ca0.5SnO3", "second": "PbTiO3"}, "junction": "Ba₀.₅Ca₀.₅SnO₃/PbTiO₃ on Ba₀.₅Ca₀.₅SnO₃(001)", "structure": "perovskite", "substrate": "Ba₀.₅Ca₀.₅SnO₃", "face": "(001)", "method": {"program": "dft", "version": "0.2.0 for most permittivities and relaxations of superlattices", "settings": "PAW at 520 eV. Each layer is relaxed in r²SCAN as a strained bulk crystal. Its band edges are those of a dielectric-dependent hybrid, which is PBE0 with its share of exact exchange set once to the inverse of the layer's electronic permittivity in r²SCAN. r²SCAN adds the shifts from a finer k-mesh and from spin–orbit coupling. The potentials at the atoms of an r²SCAN superlattice line up the two layers, whose middles are held while the interfaces relax, and the barriers are the mean of its two interfaces'."}, "check_against_measurements": {"summary": "The barrier for holes was compared with five measured junctions (Schafranek et al., 2011; Treske et al., 2015; Baniecki et al., 2017; Kim et al., 2019; Hoffmann et al., 2026), which are too few for a verdict. Two of the five are photoemission values that their authors think 0.3 and 0.4 eV too small, and two more junctions were left out since laboratories disagree. Its mean error was 0.58 eV in a value, more than the measured values' mean size of 0.34 eV, and 0.43 eV in a change between two junctions, which beats predicting no change (0.73 eV) only through one of the five. Two barriers calculated as 1.1 eV were measured as 0.16 and 0.30 eV, and one calculated as −0.54 eV as 0.15 eV. HSE06, which hadn't been chosen beforehand, did better on the same five, with 0.37 eV in a value and 0.16 eV in a change. The barrier for electrons did worse than predicting no change, with a mean error of 1.2 eV on six junctions, whose values were derived from valence offsets and gaps, or from tunnelling fits that their authors call underestimates (Kim et al., 2017 and 2019; Cho et al., 2021). Alloys and the gaps are unchecked.", "properties": {"barrier for holes": {"bar": "missed, with too few cases, an error in a change of 0.43 eV, against a bar of 0.35 and 0.73 for predicting no change, and an error in a value of 0.58 eV, against a bar of 0.17", "least_change_taken_as_resolved": "0.75 eV"}}, "failed": {"barrier for electrons": "an error in a change of 0.83 eV, against a bar of 0.13 and 0.27 for predicting no change"}}, "warnings": "An alloy is one small ordered cell, the interfaces are undoped, and the atoms don't vibrate. Whether a layer could be grown, or would relax its strain, separate or take another structure, is untested. Each bulk layer keeps a centre of inversion, so a ferroelectric is calculated unpolarised. The superlattice's free planes can polarise. In five junctions with a titanate, barring their moves in the plane changed the r²SCAN line-up by up to 0.05 eV. Relaxed in the DFT code's r²SCAN, eleven alloys' lattice constants lay from 0.1% below to 0.8% above the interpolated ones, so an alloy's strains can be out by that much. Two B cations in equal amounts are in rock-salt order, whose gap may be far from a random alloy's. The layers share an AO plane at one interface and a BO₂ plane at the other, and the barriers are the mean of the two. Those planes leave no charge even where the cations' valences differ, so any electron gas is left out.", "definitions": "The barrier for electrons is the second layer's conduction edge less the first's, and that for holes is the first's valence edge less the second's. Of the four methods, the last is the result, and the only one that the check against measurements speaks of. The substrate only sets the lattice in the plane. Strain is positive under tension, against a lattice that in an alloy is interpolated linearly between calculated ones.", "barriers_from_the_first_layer_into_the_second_eV": {"r²SCAN": {"electrons": 0.156, "holes": -0.934}, "HSE06": {"electrons": 0.483, "holes": -1.342}, "dielectric-dependent hybrid": {"electrons": 0.136, "holes": -1.817}, "that hybrid with spin–orbit coupling": {"electrons": 0.098, "holes": -1.806}}, "calculated_alignment": "between straddling and staggered, as one barrier is under 0.1 eV", "layers": [{"material": "Ba₀.₅Ca₀.₅SnO₃", "is_an_ordered_model_of_an_alloy": true, "strains_along_the_cell_vectors_in_the_plane_percent": [0.0, 0.0], "principal_strains_in_the_plane_percent": [0.0, 0.0], "strain_along_the_growth_percent": 0.81, "mean_bonds_A": {"Sn–O": 2.065}, "mean_B_O_B_angles_degrees": {"in the plane": 159.3, "across the plane": 157.4}, "electronic_permittivity_r2scan": 4.14, "share_of_exact_exchange": 0.241, "orbitals_of_the_edges_r2scan": {"valence": {"O 2p": 0.985, "Ba 5p": 0.012}, "conduction": {"O 2s": 0.235, "O 2p": 0.198, "Sn 5s": 0.473, "Ba 5s": 0.005, "Ba 6s": 0.048, "Ca 4s": 0.038}}, "gap_eV": {"r²SCAN": 2.462, "HSE06": 3.368, "dielectric-dependent hybrid": 4.002, "that hybrid with spin–orbit coupling": 4.005}, "structure_before_relaxing_A": {"symbols": ["O", "O", "O", "O", "O", "O", "O", "O", "O", "O", "O", "O", "Sn", "Sn", "Sn", "Sn", "Ba", "Ca", "Ba", "Ca"], "cell": [[5.717, 0.0, 0.0], [0.0, 5.717, 0.0], [0.0, 0.0, 8.086]], "positions": [[1.286325, 1.572175, -0.202126], [4.144825, 1.286325, 0.202126], [1.572175, 4.430675, -0.202126], [4.430675, 4.144825, 0.202126], [0.285883, 0.0, 2.0215], [2.572617, 2.8585, 2.0215], [1.286325, 1.572175, 4.245126], [4.144825, 1.286325, 3.840874], [1.572175, 4.430675, 4.245126], [4.430675, 4.144825, 3.840874], [-0.285883, 0.0, 6.0645], [3.144383, 2.8585, 6.0645], [0.0, 0.0, 0.0], [2.8585, 2.8585, 0.0], [0.0, 0.0, 4.043], [2.8585, 2.8585, 4.043], [2.8585, 0.0, 2.0215], [0.0, 2.8585, 2.0215], [2.8585, 0.0, 6.0645], [0.0, 2.8585, 6.0645]]}, "structure_after_relaxing_A": {"symbols": ["O", "O", "O", "O", "O", "O", "O", "O", "O", "O", "O", "O", "Sn", "Sn", "Sn", "Sn", "Ba", "Ca", "Ba", "Ca"], "cell": [[5.717, 0.0, 0.0], [0.0, 5.717, 0.0], [0.0, 0.0, 8.15131]], "positions": [[1.188573, 1.669909, 7.783559], [4.117809, 1.259318, 0.001447], [1.599191, 4.457682, 8.149864], [4.528427, 4.047091, 0.367752], [0.172769, 0.368871, 2.037828], [2.488313, 2.687357, 2.037828], [1.188573, 1.669909, 4.443407], [4.117809, 1.259318, 4.074209], [1.599191, 4.457682, 4.077102], [4.528427, 4.047091, 3.707904], [5.544231, -0.368871, 6.113483], [3.228687, 3.029643, 6.113483], [-0.0, 0.0, -0.0], [2.8585, 2.8585, -0.0], [-0.0, 0.0, 4.075655], [2.8585, 2.8585, 4.075655], [2.915567, -0.057681, 2.037828], [0.082565, 2.774778, 2.037828], [2.801433, 0.057681, 6.113483], [-0.082565, 2.942222, 6.113483]]}}, {"material": "PbTiO₃", "is_an_ordered_model_of_an_alloy": false, "strains_along_the_cell_vectors_in_the_plane_percent": [2.75, 2.75], "principal_strains_in_the_plane_percent": [2.75, 2.75], "strain_along_the_growth_percent": -2.17, "mean_bonds_A": {"Ti–O": 1.995}, "mean_B_O_B_angles_degrees": {"in the plane": 172.2, "across the plane": 169.9}, "electronic_permittivity_r2scan": 7.64, "share_of_exact_exchange": 0.131, "orbitals_of_the_edges_r2scan": {"valence": {"O 2p": 0.744, "Pb 6s": 0.255}, "conduction": {"O 2p": 0.007, "Ti 3d": 0.992}}, "gap_eV": {"r²SCAN": 1.684, "HSE06": 2.508, "dielectric-dependent hybrid": 2.322, "that hybrid with spin–orbit coupling": 2.296}, "structure_before_relaxing_A": {"symbols": ["O", "O", "O", "O", "O", "O", "O", "O", "O", "O", "O", "O", "Ti", "Ti", "Ti", "Ti", "Pb", "Pb", "Pb", "Pb"], "cell": [[5.717, 0.0, 0.0], [0.0, 5.717, 0.0], [0.0, 0.0, 7.74196]], "positions": [[1.286325, 1.572175, -0.193541], [4.144825, 1.286325, 0.193541], [1.572175, 4.430675, -0.193541], [4.430675, 4.144825, 0.193541], [0.285861, 0.0, 1.93549], [2.572639, 2.8585, 1.93549], [1.286325, 1.572175, 4.064521], [4.144825, 1.286325, 3.677439], [1.572175, 4.430675, 4.064521], [4.430675, 4.144825, 3.677439], [-0.285861, 0.0, 5.80647], [3.144361, 2.8585, 5.80647], [0.0, 0.0, 0.0], [2.8585, 2.8585, 0.0], [0.0, 0.0, 3.87098], [2.8585, 2.8585, 3.87098], [2.8585, 0.0, 1.93549], [0.0, 2.8585, 1.93549], [2.8585, 0.0, 5.80647], [0.0, 2.8585, 5.80647]]}, "structure_after_relaxing_A": {"symbols": ["O", "O", "O", "O", "O", "O", "O", "O", "O", "O", "O", "O", "Ti", "Ti", "Ti", "Ti", "Pb", "Pb", "Pb", "Pb"], "cell": [[5.717, 0.0, 0.0], [0.0, 5.717, 0.0], [0.0, 0.0, 7.69785]], "positions": [[1.428986, 1.429505, 7.559375], [4.287486, 1.428995, 0.138475], [1.429514, 4.288005, 7.559375], [4.288014, 4.287495, 0.138475], [0.169955, 4.4e-05, 1.924462], [2.688545, 2.858544, 1.924462], [1.428986, 1.429505, 3.9874], [4.287486, 1.428995, 3.71045], [1.429514, 4.288005, 3.9874], [4.288014, 4.287495, 3.71045], [5.547045, -4.4e-05, 5.773387], [3.028455, 2.858456, 5.773387], [0.0, -0.0, 0.0], [2.8585, 2.8585, 0.0], [0.0, -0.0, 3.848925], [2.8585, 2.8585, 3.848925], [2.90301, -0.000155, 1.924462], [-0.04451, 2.858345, 1.924462], [2.81399, 0.000155, 5.773387], [0.04451, 2.858655, 5.773387]]}}], "superlattice": {"thicknesses_A": {"Ba₀.₅Ca₀.₅SnO₃": 22.4, "PbTiO₃": 25.0}, "atoms_held": [1, 3, 6, 8, 11, 14, 17, 20, 23, 26, 29, 31, 34, 36, 39, 42, 45, 48, 51, 53, 56, 59, 63, 66, 70, 73, 76, 79, 82, 85, 89, 92, 95, 98, 102, 105, 108, 111, 115, 118], "structure_before_relaxing_A": {"symbols": ["O", "O", "O", "O", "O", "O", "O", "O", "O", "O", "O", "O", "O", "O", "O", "O", "O", "O", "O", "O", "O", "O", "O", "O", "O", "O", "O", "O", "O", "O", "O", "O", "O", "Sn", "Sn", "Sn", "Sn", "Sn", "Sn", "Sn", "Sn", "Sn", "Sn", "Sn", "Ba", "Ba", "Ba", "Ca", "Ca", "Ca", "Ba", "Ba", "Ca", "Ca", "Ca", "O", "O", "O", "O", "O", "O", "O", "O", "O", "O", "O", "O", "O", "O", "O", "O", "O", "O", "O", "O", "O", "O", "O", "O", "O", "O", "O", "O", "O", "O", "O", "O", "O", "O", "O", "O", "O", "O", "O", "Ti", "Ti", "Ti", "Ti", "Ti", "Ti", "Ti", "Ti", "Ti", "Ti", "Ti", "Ti", "Ti", "Pb", "Pb", "Pb", "Pb", "Pb", "Pb", "Pb", "Pb", "Pb", "Pb", "Pb", "Pb", "Pb"], "cell": [[5.717, 0.0, 0.0], [0.0, 5.717, 0.0], [0.0, 0.0, 47.434115]], "positions": [[1.188573, 1.669909, 47.066364], [1.188573, 1.669909, 7.783559], [1.188573, 1.669909, 15.934869], [4.117809, 1.259318, 8.152757], [4.117809, 1.259318, 16.304067], [1.599191, 4.457682, 47.432669], [1.599191, 4.457682, 8.149864], [1.599191, 4.457682, 16.301174], [4.528427, 4.047091, 8.519062], [4.528427, 4.047091, 16.670372], [0.172769, 0.368871, 2.037828], [0.172769, 0.368871, 10.189138], [0.172769, 0.368871, 18.340448], [2.488313, 2.687357, 2.037828], [2.488313, 2.687357, 10.189138], [2.488313, 2.687357, 18.340448], [1.188573, 1.669909, 4.443407], [1.188573, 1.669909, 12.594717], [1.188573, 1.669909, 20.746027], [4.117809, 1.259318, 4.074209], [4.117809, 1.259318, 12.225519], [4.117809, 1.259318, 20.376829], [1.599191, 4.457682, 4.077102], [1.599191, 4.457682, 12.228412], [1.599191, 4.457682, 20.379722], [4.528427, 4.047091, 3.707904], [4.528427, 4.047091, 11.859214], [4.528427, 4.047091, 20.010524], [5.544231, 5.348129, 6.113483], [5.544231, 5.348129, 14.264793], [3.228687, 3.029643, 6.113483], [3.228687, 3.029643, 14.264793], [3.228687, 3.029643, 22.416103], [-0.0, -0.0, -0.0], [-0.0, -0.0, 8.15131], [-0.0, -0.0, 16.30262], [2.8585, 2.8585, 8.15131], [2.8585, 2.8585, 16.30262], [-0.0, -0.0, 4.075655], [-0.0, -0.0, 12.226965], [-0.0, -0.0, 20.378275], [2.8585, 2.8585, 4.075655], [2.8585, 2.8585, 12.226965], [2.8585, 2.8585, 20.378275], [2.915567, 5.659319, 2.037828], [2.915567, 5.659319, 10.189138], [2.915567, 5.659319, 18.340448], [0.082565, 2.774778, 2.037828], [0.082565, 2.774778, 10.189138], [0.082565, 2.774778, 18.340448], [2.801433, 0.057681, 6.113483], [2.801433, 0.057681, 14.264793], [5.634435, 2.942222, 6.113483], [5.634435, 2.942222, 14.264793], [5.634435, 2.942222, 22.416103], [1.428986, 1.429505, 24.20209], [1.428986, 1.429505, 31.89994], [1.428986, 1.429505, 39.59779], [4.287486, 1.428995, 24.47904], [4.287486, 1.428995, 32.17689], [4.287486, 1.428995, 39.87474], [4.287486, 1.428995, 0.138475], [1.429514, 4.288005, 24.20209], [1.429514, 4.288005, 31.89994], [1.429514, 4.288005, 39.59779], [4.288014, 4.287495, 24.47904], [4.288014, 4.287495, 32.17689], [4.288014, 4.287495, 39.87474], [4.288014, 4.287495, 0.138475], [0.169955, 4.4e-05, 26.265027], [0.169955, 4.4e-05, 33.962877], [0.169955, 4.4e-05, 41.660727], [2.688545, 2.858544, 26.265027], [2.688545, 2.858544, 33.962877], [2.688545, 2.858544, 41.660727], [1.428986, 1.429505, 28.327965], [1.428986, 1.429505, 36.025815], [1.428986, 1.429505, 43.723665], [4.287486, 1.428995, 28.051015], [4.287486, 1.428995, 35.748865], [4.287486, 1.428995, 43.446715], [1.429514, 4.288005, 28.327965], [1.429514, 4.288005, 36.025815], [1.429514, 4.288005, 43.723665], [4.288014, 4.287495, 28.051015], [4.288014, 4.287495, 35.748865], [4.288014, 4.287495, 43.446715], [5.547045, 5.716956, 22.416102], [5.547045, 5.716956, 30.113952], [5.547045, 5.716956, 37.811802], [5.547045, 5.716956, 45.509652], [3.028455, 2.858456, 30.113952], [3.028455, 2.858456, 37.811802], [3.028455, 2.858456, 45.509652], [-0.0, -0.0, 24.340565], [-0.0, -0.0, 32.038415], [-0.0, -0.0, 39.736265], [2.8585, 2.8585, 24.340565], [2.8585, 2.8585, 32.038415], [2.8585, 2.8585, 39.736265], [2.8585, 2.8585, 0.0], [-0.0, -0.0, 28.18949], [-0.0, -0.0, 35.88734], [-0.0, -0.0, 43.58519], [2.8585, 2.8585, 28.18949], [2.8585, 2.8585, 35.88734], [2.8585, 2.8585, 43.58519], [2.90301, 5.716845, 26.265027], [2.90301, 5.716845, 33.962877], [2.90301, 5.716845, 41.660727], [5.67249, 2.858345, 26.265027], [5.67249, 2.858345, 33.962877], [5.67249, 2.858345, 41.660727], [2.81399, 0.000155, 22.416102], [2.81399, 0.000155, 30.113952], [2.81399, 0.000155, 37.811802], [2.81399, 0.000155, 45.509652], [0.04451, 2.858655, 30.113952], [0.04451, 2.858655, 37.811802], [0.04451, 2.858655, 45.509652]]}, "structure_after_relaxing_A": {"symbols": ["O", "O", "O", "O", "O", "O", "O", "O", "O", "O", "O", "O", "O", "O", "O", "O", "O", "O", "O", "O", "O", "O", "O", "O", "O", "O", "O", "O", "O", "O", "O", "O", "O", "Sn", "Sn", "Sn", "Sn", "Sn", "Sn", "Sn", "Sn", "Sn", "Sn", "Sn", "Ba", "Ba", "Ba", "Ca", "Ca", "Ca", "Ba", "Ba", "Ca", "Ca", "Ca", "O", "O", "O", "O", "O", "O", "O", "O", "O", "O", "O", "O", "O", "O", "O", "O", "O", "O", "O", "O", "O", "O", "O", "O", "O", "O", "O", "O", "O", "O", "O", "O", "O", "O", "O", "O", "O", "O", "O", "Ti", "Ti", "Ti", "Ti", "Ti", "Ti", "Ti", "Ti", "Ti", "Ti", "Ti", "Ti", "Ti", "Pb", "Pb", "Pb", "Pb", "Pb", "Pb", "Pb", "Pb", "Pb", "Pb", "Pb", "Pb", "Pb"], "cell": [[5.717, 0.0, 0.0], [0.0, 5.717, 0.0], [0.0, 0.0, 47.434115]], "positions": [[1.409003, 1.539328, 47.347836], [1.188573, 1.669909, 7.783559], [1.18531, 1.675008, 15.941894], [4.117809, 1.259318, 8.152757], [4.119312, 1.265694, 16.307541], [1.554266, 4.335539, 47.427334], [1.599191, 4.457682, 8.149864], [1.59676, 4.459996, 16.309324], [4.528427, 4.047091, 8.519062], [4.52587, 4.051731, 16.66078], [0.184615, 0.319801, 2.088648], [0.172769, 0.368871, 10.189138], [0.1577, 0.37175, 18.342834], [2.538004, 2.74953, 2.033357], [2.488313, 2.687357, 10.189138], [2.488233, 2.697918, 18.344944], [1.182018, 1.669351, 4.440406], [1.188573, 1.669909, 12.594717], [1.14763, 1.711488, 20.729731], [4.106717, 1.24568, 4.058644], [4.117809, 1.259318, 12.225519], [4.060455, 1.203694, 20.45892], [1.613834, 4.464621, 4.105126], [1.599191, 4.457682, 12.228412], [1.676519, 4.534485, 20.429468], [4.542489, 4.024697, 3.7256], [4.528427, 4.047091, 11.859214], [4.574879, 4.00056, 19.990333], [5.53621, 5.346369, 6.124628], [5.544231, 5.348129, 14.264793], [3.233611, 3.020823, 6.118923], [3.228687, 3.029643, 14.264793], [3.185004, 3.115734, 22.395845], [0.005775, -0.043843, 0.088721], [0.0, 0.0, 8.15131], [-0.001601, 0.001369, 16.301422], [2.8585, 2.8585, 8.15131], [2.85847, 2.862266, 16.302934], [-0.005551, -0.015549, 4.101207], [0.0, 0.0, 12.226965], [-0.007166, -0.001823, 20.376968], [2.856185, 2.857425, 4.084397], [2.8585, 2.8585, 12.226965], [2.853648, 2.847027, 20.3859], [2.893291, 5.657677, 2.026303], [2.915567, 5.659319, 10.189138], [2.924361, 5.658901, 18.355549], [0.036457, 2.733943, 2.009466], [0.082565, 2.774778, 10.189138], [0.087372, 2.770243, 18.305232], [2.801544, 0.059984, 6.117709], [2.801433, 0.057681, 14.264793], [5.635216, 2.940556, 6.107897], [5.634435, 2.942222, 14.264793], [5.559716, 2.876743, 22.462378], [1.425498, 1.579483, 24.02573], [1.428986, 1.429505, 31.89994], [1.438805, 1.524156, 39.622776], [4.383083, 1.467596, 24.269903], [4.287486, 1.428995, 32.17689], [4.283973, 1.489341, 39.84161], [4.259468, 1.476846, 0.173328], [1.521309, 4.336382, 24.277942], [1.429514, 4.288005, 31.89994], [1.4223, 4.385427, 39.627919], [4.37423, 4.313318, 24.49206], [4.288014, 4.287495, 32.17689], [4.298825, 4.347571, 39.842213], [4.388468, 4.153104, 0.354811], [0.191976, 0.163504, 26.231045], [0.169955, 4.4e-05, 33.962877], [0.138129, 0.137608, 41.672084], [2.832114, 2.884789, 26.225743], [2.688545, 2.858544, 33.962877], [2.72648, 2.988517, 41.675243], [1.466484, 1.506439, 28.309352], [1.428986, 1.429505, 36.025815], [1.442003, 1.527979, 43.701713], [4.320029, 1.506189, 28.108002], [4.287486, 1.428995, 35.748865], [4.303014, 1.520496, 43.514803], [1.465361, 4.389158, 28.219762], [1.429514, 4.288005, 36.025815], [1.435564, 4.394485, 43.691726], [4.32677, 4.357084, 28.058857], [4.288014, 4.287495, 35.748865], [4.285139, 4.378057, 43.49857], [5.61969, 5.404689, 22.391138], [5.599591, 5.795733, 30.101516], [5.547045, 5.716956, 37.811802], [5.569408, 5.832229, 45.502193], [3.023631, 2.965043, 30.104594], [3.028455, 2.858456, 37.811802], [3.021722, 2.999367, 45.544924], [-0.173889, -0.055801, 24.288448], [0.0, 0.0, 32.038415], [-0.029407, -0.165405, 39.731098], [2.705017, 2.835933, 24.261178], [2.8585, 2.8585, 32.038415], [2.887213, 2.688852, 39.741643], [2.856875, 2.780677, 0.109218], [-0.047813, -0.161537, 28.158045], [0.0, 0.0, 35.88734], [-0.0255, -0.178324, 43.588683], [2.836783, 2.672015, 28.171207], [2.8585, 2.8585, 35.88734], [2.872201, 2.668466, 43.622831], [2.671891, 5.439226, 26.261711], [2.90301, 5.716845, 33.962877], [2.813667, 5.400107, 41.661766], [5.512428, 2.626766, 26.217182], [5.67249, 2.858345, 33.962877], [5.75223, 2.552294, 41.670618], [2.709681, -0.051183, 22.410577], [2.773882, -0.224184, 30.116453], [2.81399, 0.000155, 37.811802], [2.803899, -0.30178, 45.485593], [-0.023801, 2.628462, 30.107705], [0.04451, 2.858655, 37.811802], [-0.023325, 2.612918, 45.548099]]}}, "run_times": ["r²SCAN relaxation of a strained layer in the DFT code, 4 runs (20 atoms): 55 to 105 s each on 16 vCPUs (AMD EPYC, Intel Xeon).", "r²SCAN bands and permittivity of a strained layer in the DFT code, 2 runs (20 atoms): 173 to 231 s each on 16 vCPUs (AMD EPYC, Intel Xeon).", "r²SCAN, HSE06, dielectric-dependent hybrid and spin–orbit levels of a strained layer in the DFT code, 2 runs (20 atoms): 137 to 217 s each on 16 vCPUs (AMD EPYC, Intel Xeon).", "r²SCAN relaxation of the superlattice (120 atoms): 504 s on 16 vCPUs (Intel Xeon)."]}